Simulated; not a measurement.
{"formula": "MgRhZn", "space_group": "Imma", "property": "optical response and colour of a metal", "method": {"name": "r²SCAN", "program": "dft", "known_error": "In our tests on 21 metals, its reflectance near 633 nm missed the measured one by 4 percentage points in the median, but by 19 to 28 in copper, TiN and AuAl₂, and in an earlier test by 38 in VN."}, "notes": ["The spectrum is that of independent particles, without local fields or spin–orbit coupling. The free electrons' damping isn't calculated, but taken as 0.1 eV. The transitions between bands are smeared by 0.1 eV, and their lifetimes, which would smooth peaks and dips, are left out.", "A reflectance is a flat surface's at normal incidence, and the colour is that of its mirror reflection in daylight. They and ε are means over polarisations. The film is free-standing and has that mean ε, and the sunlight is AM1.5G. The sphere is far smaller than the wavelength, and a value for a range is a mean over photon energy.", "The lowest plasmon is taken as the first energy at which ε₁ rises through zero with an ε₂ under 2, or under 5 if that zero is sharp. The strongest peak of energy loss can lie far higher. Over 8 eV ε₁ often grazes zero, so the plasmon can be many eV wide, and another zero could have counted. Its energy hasn't been tested against measurement."], "structure": {"cell": {"a": 4.911, "b": 5.626, "c": 6.772}, "sites": [["Mg", "4e", 0, 0.25, 0.6362], ["Rh", "4a", 0, 0, 0], ["Zn", "4c", 0.25, 0.25, 0.25]], "relaxed_in": "r²SCAN", "starting_structure": "a calculated one from the Alexandria database"}, "values": {"unscreened_plasma_energy_of_free_electrons_eV": 5.4, "least_unscreened_plasma_energy_over_polarisations_eV": 3.65, "polarisation_of_plasmon_and_onset": "along c", "lowest_plasmon_eV": 11.99, "interband_onset_eV": null, "reflectance_percent": {"450 nm": 45, "550 nm": 50, "633 nm": 57, "650 nm": 58}, "permittivity_at_633_nm": {"ε1": -5.6, "ε2": 13}, "interband_ε2": {"0.5 eV": 47, "0.75 eV": 37, "1 eV": 27, "1.25 eV": 18, "1.5 eV": 16, "2 eV": 12, "3 eV": 9.0, "5 eV": 5.7}, "plasmonic_quality_−ε1/ε2_at_633_nm": 0.43, "colour_CIELAB": {"L*": 77, "a*": 3, "b*": 7, "C*": 8}, "sunlight_absorbed_by_an_opaque_piece_percent": 39, "daylight_through_a_10_nm_film_percent": 37, "width_of_hyperbolic_range_eV": 0.0, "absorption_of_a_small_sphere_in_water_um2_per_um3": {"400 to 700 nm": 22, "700 to 1350 nm": 6.1}, "mean_interband_ε2_from_800_to_2500_nm": 28}, "ground_state": {"method": "r²SCAN", "program": "dft", "energy_above_hull_meV_per_atom": 8, "magnetic_order": "none"}, "notes_on_the_results": {"notes": ["The free electrons' plasma energy is 5.40 eV (5.8 along a, 3.7 along b and 6.3 along c). The plasmon is given for light polarised along c, where the crystal conducts best. That polarisation's ε₁ first rises through zero at 7.13 eV, but with an ε₂ of 3.4 that is too damped to count as a plasmon. With such a loss a zero counts only if its width is under a fifth of its energy, and this one's width is 6.86 eV. The lowest zero that is sharp, or has little loss, is the plasmon at 11.99 eV.", "Up to 8 eV, the mean ε₂ of the transitions between bands has a local peak of 11 at 3.8 eV. For light polarised along c, the ε₂ of the transitions between bands is already over 1 at 0.3 eV, the lowest energy that is looked at, so no onset is given. A clear window, in which it stays under 1 just above the plasmon, is looked for only where the plasmon lies under 5 eV.", "At 633 nm, by axis, ε is −4.2 + 13i along a, −1.6 + 13i along b and −11 + 13i along c. Depending on the polarisation, it reflects 54% along a, 50% along b and 68% along c, a contrast of 19 points by the unrounded values.", "The absorption of a small sphere of it in water has no strong, clear peak between 0.5 and 5 eV, but rises to 106 μm² per μm³ by 5 eV. The sphere's plasmon needs ε₁ near −3.5 and a small ε₂.", "From 2.27 eV to 4.50 eV, ε₁ is negative for one polarisation and positive for another, and that is the widest of several such stretches. But to count as hyperbolic it has to be larger in size than ε₂ in both, and no such range is 0.05 eV wide. Within that stretch it comes nearest at 3.93 eV, where ε is −2.4 + 14i along a, 5.0 + 10i along b and −4.4 + 8.8i along c."]}, "run_times": {"this_property": ["r²SCAN single point with independent-particle optics (6 atoms, 640 k-points, 320-point k-mesh for the optics, 79 bands, k·p interpolation between the k-points): 67 s on 4 vCPUs (AMD EPYC)."]}}